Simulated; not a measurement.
{"material": "monolayer BiOCl on Zn(10-10)", "family": "contacts to monolayer semiconductors", "design": {"channel": "BiOCl", "contact": "Zn", "face": "(10-10)"}, "system": "monolayer BiOCl on Zn(10-10)", "channel": "BiOCl", "contact": "Zn", "contact_structure": "hcp", "contact_face": "(10-10)", "method": "One unstrained sheet on a slab of the contact, relaxed in r²SCAN+rVV10 by our DFT code, with 0.1 eV of Gaussian smearing, from a structure that the learned potential PET-MAD had chosen and relaxed. The Fermi level and the electrostatic potential are from r²SCAN+rVV10 single points in our DFT code. The work of separation is from r²SCAN+rVV10 single points on the whole and its two parts, in our DFT code. The free sheet's HSE06 band edges, from our DFT code, with spin–orbit shifts from HSE06 runs with and without the coupling in our DFT code, are placed by the electrostatic potential at the sheet's innermost atoms. The values are the cells' weighted mean. The check against measurements used spin–orbit shifts from r²SCAN+rVV10 in VASP, and wasn't repeated with the shifts that are used here.", "check_against_measurements": {"summary": "Against published spectra of 18 monolayers on clean conductors (such as those of Bruix et al.), hole barriers were 0.20 eV off (root mean square, and 0.64 at worst), and the change from one channel to another 0.13 eV off, while three monolayer transistors' electron barriers (Xing et al. and Liu et al.) were 0.16 to 0.63 eV under the calculated ones. The change from one contact to another is much less sure: in those spectra it was 0.23 eV off, no better than predicting no change (0.20), and in devices, mostly of thicker flakes that were calculated as one sheet, it was 0.34 eV off against 0.42, a gain that rests on one laboratory's series, with only 5 of 14 large calculated changes measured at half their size or more. One more measured contact gave no result, as its relaxation didn't settle. A later comparison, with one spectrum each of MoSSe, WSSe, PtTe₂, phosphorene, arsenene and PbI₂ (such as that of Sakano et al.), was worse: their hole barriers were 0.38 eV off (0.73 for phosphorene), and a change of channel 0.41 eV, against 0.73 for predicting none. Beyond those, only the dichalcogenides of Mo and W, PtSe₂, InSe and GaSe were compared. The other properties, the metallic compounds and most of the other contacts weren't.", "properties": {"electron barrier": {"bar": "missed, with an error of 0.23 eV in a change of contact in spectra, against 0.20 for predicting no change, though it met the bar in devices and, over all the spectra, for a change of channel", "least_change_taken_as_resolved": "0.45 eV"}, "hole barrier": {"bar": "missed, with an error of 0.23 eV in a change of contact in spectra, against 0.20 for predicting no change, though it met the bar in devices and, over all the spectra, for a change of channel", "least_change_taken_as_resolved": "0.45 eV"}}, "failed": {"a barrier's change between two contacts, against spectra": "an error in a change of 0.23 eV, against a bar of 0.40 and 0.20 for predicting no change, though it beat that against devices"}}, "limits": "This is an ideal, clean and static contact to an undoped sheet, unlike a metal that is evaporated straight onto one. The free sheet's edges are moved rigidly, which leaves out the contact's screening of the gap and the mixing of their states. Barriers read from transistors can be far lower. Only pure Fe, Co and Ni have spin, and no charge density wave is looked for, though a contact's free top layer can relax into one. The sheet can shift one thin slab's work function by up to about 0.3 eV.", "caution": "Some of these results are doubtful; see the notes after them.", "definitions": "The electron barrier is the sheet's conduction edge less the Fermi level, and the hole barrier the Fermi level less its valence edge. The spacing is between the two facing planes of atoms. The work of separation parts the two without letting either relax.", "free_sheet": {"structure": "matlockite type", "lattice_A": [3.851, 3.851], "ionisation_energy_eV": 8.152, "electron_affinity_eV": 4.731}, "values": {"electron_barrier_eV": -0.331, "hole_barrier_eV": 3.753, "work_function_of_slab_underside_eV": null, "vacuum_level_change_on_adding_sheet_eV": null, "rigid_work_of_separation_J_per_m2": null, "spacing_between_outer_planes_A": null}, "cells": [{"contact_thickness": "8 planes", "contact_strains": [0.0198, -0.0288], "area_A2": 74.17, "weight": 0.5, "values": {"electron_barrier_eV": -0.33, "hole_barrier_eV": 3.752, "work_function_of_slab_underside_eV": null, "vacuum_level_change_on_adding_sheet_eV": null, "rigid_work_of_separation_J_per_m2": null, "spacing_between_outer_planes_A": null}, "largest_force_eV_per_A": 0.011, "structure_from_learned_potential": {"cell_A": [[3.851, 3.851, 0.0], [-11.554, 7.703, 0.0], [0.0, 0.0, 29.617]], "symbols": ["Bi", "Cl", "Bi", "O", "O", "Cl", "Bi", "Cl", "Bi", "O", "O", "Cl", "Bi", "Cl", "Bi", "O", "O", "Cl", "Bi", "Cl", "Bi", "O", "O", "Cl", "Bi", "Cl", "Bi", "O", "O", "Cl", "Zn", "Zn", "Zn", "Zn", "Zn", "Zn", "Zn", "Zn", "Zn", "Zn", "Zn", "Zn", "Zn", "Zn", "Zn", "Zn", "Zn", "Zn", "Zn", "Zn", "Zn", "Zn", "Zn", "Zn", "Zn", "Zn", "Zn", "Zn", "Zn", "Zn", "Zn", "Zn", "Zn", "Zn", "Zn", "Zn", "Zn", "Zn", "Zn", "Zn", "Zn", "Zn", "Zn", "Zn", "Zn", "Zn", "Zn", "Zn"], "positions_A": [[-11.398, 12.149, 21.228], [-9.472, 14.076, 22.614], [-9.482, 14.084, 18.698], [-11.4, 14.078, 19.951], [-9.474, 12.152, 19.946], [-11.404, 12.147, 17.25], [-7.554, 8.302, 21.229], [-5.626, 10.224, 22.614], [-5.618, 10.217, 18.697], [-7.548, 10.225, 19.947], [-5.624, 8.299, 19.952], [-7.55, 8.291, 17.251], [-7.55, 12.151, 21.226], [-5.623, 14.076, 22.611], [-5.625, 14.075, 18.71], [-7.55, 14.076, 19.947], [-5.626, 12.149, 19.946], [-7.548, 12.154, 17.237], [-3.698, 4.447, 21.236], [-1.768, 6.372, 22.617], [-1.773, 6.373, 18.712], [-3.697, 6.374, 19.956], [-1.772, 4.448, 19.95], [-3.689, 4.444, 17.244], [-3.699, 8.299, 21.236], [-1.772, 10.225, 22.616], [-1.776, 10.226, 18.714], [-3.7, 10.223, 19.952], [-1.772, 8.3, 19.957], [-3.706, 8.305, 17.246], [1.501, 5.218, 14.201], [0.202, 0.713, 14.46], [-1.082, 5.856, 14.175], [-3.646, 6.502, 14.175], [-6.216, 7.138, 14.194], [-8.796, 7.774, 14.246], [2.124, 2.639, 14.162], [-6.852, 9.722, 14.208], [-0.443, 3.271, 14.253], [-3.005, 3.927, 14.31], [-1.725, 8.423, 14.18], [-4.29, 9.069, 14.304], [2.568, 4.172, 11.837], [-10.271, 7.382, 11.837], [0.0, 4.814, 11.837], [-2.568, 5.456, 11.837], [-5.135, 6.098, 11.837], [-7.703, 6.74, 11.837], [-8.345, 9.308, 11.836], [-5.777, 8.666, 11.836], [0.642, 2.247, 11.836], [-1.926, 2.889, 11.836], [-4.493, 3.53, 11.836], [-3.21, 8.024, 11.836], [-11.554, 7.703, 9.445], [-8.987, 7.061, 9.445], [1.284, 4.493, 9.445], [-1.284, 5.135, 9.445], [-3.852, 5.777, 9.445], [-6.419, 6.419, 9.445], [-7.061, 8.987, 9.443], [-4.493, 8.345, 9.443], [1.926, 1.926, 9.443], [-0.642, 2.568, 9.443], [-3.21, 3.21, 9.443], [-1.926, 7.703, 9.443], [-10.271, 7.382, 7.005], [-7.703, 6.74, 7.005], [2.568, 4.172, 7.005], [0.0, 4.814, 7.005], [-2.568, 5.456, 7.005], [-5.135, 6.098, 7.005], [-5.777, 8.666, 7.0], [-3.21, 8.024, 7.0], [-8.345, 9.308, 7.0], [0.642, 2.247, 7.0], [-1.926, 2.889, 7.0], [-4.493, 3.53, 7.0]]}, "structure_after_dft": {"cell_A": [[3.851, 3.851, 0.0], [-11.554, 7.703, 0.0], [0.0, 0.0, 29.617]], "symbols": ["Bi", "Cl", "Bi", "O", "O", "Cl", "Bi", "Cl", "Bi", "O", "O", "Cl", "Bi", "Cl", "Bi", "O", "O", "Cl", "Bi", "Cl", "Bi", "O", "O", "Cl", "Bi", "Cl", "Bi", "O", "O", "Cl", "Zn", "Zn", "Zn", "Zn", "Zn", "Zn", "Zn", "Zn", "Zn", "Zn", "Zn", "Zn", "Zn", "Zn", "Zn", "Zn", "Zn", "Zn", "Zn", "Zn", "Zn", "Zn", "Zn", "Zn", "Zn", "Zn", "Zn", "Zn", "Zn", "Zn", "Zn", "Zn", "Zn", "Zn", "Zn", "Zn", "Zn", "Zn", "Zn", "Zn", "Zn", "Zn", "Zn", "Zn", "Zn", "Zn", "Zn", "Zn"], "positions_A": [[-11.4, 12.15, 21.284], [-9.475, 14.076, 22.668], [-9.475, 14.077, 18.755], [-11.401, 14.076, 20.016], [-9.474, 12.15, 20.015], [-11.401, 12.149, 17.367], [-7.55, 8.299, 21.284], [-5.623, 10.224, 22.668], [-5.623, 10.224, 18.755], [-7.549, 10.225, 20.015], [-5.624, 8.298, 20.016], [-7.549, 8.297, 17.366], [-7.549, 12.15, 21.284], [-5.624, 14.076, 22.669], [-5.624, 14.076, 18.756], [-7.549, 14.075, 20.015], [-5.624, 12.15, 20.015], [-7.548, 12.152, 17.358], [-3.698, 4.447, 21.284], [-1.772, 6.373, 22.668], [-1.771, 6.372, 18.756], [-3.698, 6.373, 20.015], [-1.772, 4.447, 20.016], [-3.692, 4.443, 17.365], [-3.698, 8.298, 21.284], [-1.772, 10.224, 22.668], [-1.773, 10.225, 18.756], [-3.698, 10.224, 20.016], [-1.772, 8.299, 20.015], [-3.704, 8.305, 17.365], [1.486, 5.166, 14.092], [0.202, 0.67, 14.139], [-1.085, 5.81, 14.087], [-3.648, 6.45, 14.085], [-6.213, 7.086, 14.084], [-8.786, 7.729, 14.098], [2.128, 2.595, 14.08], [-6.856, 9.66, 14.09], [-0.441, 3.236, 14.095], [-3.005, 3.876, 14.105], [-1.725, 8.374, 14.088], [-4.294, 9.02, 14.116], [2.568, 4.172, 11.769], [-10.271, 7.382, 11.769], [0.0, 4.814, 11.769], [-2.568, 5.456, 11.769], [-5.135, 6.098, 11.769], [-7.703, 6.74, 11.769], [-8.345, 9.308, 11.768], [-5.777, 8.666, 11.768], [0.642, 2.247, 11.768], [-1.926, 2.889, 11.768], [-4.493, 3.53, 11.768], [-3.21, 8.024, 11.768], [-11.554, 7.703, 9.43], [-8.987, 7.061, 9.43], [1.284, 4.493, 9.43], [-1.284, 5.135, 9.43], [-3.852, 5.777, 9.43], [-6.419, 6.419, 9.43], [-7.061, 8.987, 9.429], [-4.493, 8.345, 9.429], [1.926, 1.926, 9.429], [-0.642, 2.568, 9.429], [-3.21, 3.21, 9.429], [-1.926, 7.703, 9.429], [-10.271, 7.382, 7.056], [-7.703, 6.74, 7.056], [2.568, 4.172, 7.056], [0.0, 4.814, 7.056], [-2.568, 5.456, 7.056], [-5.135, 6.098, 7.056], [-5.777, 8.666, 7.055], [-3.21, 8.024, 7.055], [-8.345, 9.308, 7.055], [0.642, 2.247, 7.055], [-1.926, 2.889, 7.055], [-4.493, 3.53, 7.055]]}}, {"contact_thickness": "10 planes", "contact_strains": [0.0198, -0.0288], "area_A2": 74.17, "weight": 0.5, "values": {"electron_barrier_eV": -0.333, "hole_barrier_eV": 3.754, "work_function_of_slab_underside_eV": null, "vacuum_level_change_on_adding_sheet_eV": null, "rigid_work_of_separation_J_per_m2": null, "spacing_between_outer_planes_A": null}, "largest_force_eV_per_A": 0.006, "structure_from_learned_potential": {"cell_A": [[3.851, 3.851, 0.0], [-11.554, 7.703, 0.0], [0.0, 0.0, 31.968]], "symbols": ["Bi", "Cl", "Bi", "O", "O", "Cl", "Bi", "Cl", "Bi", "O", "O", "Cl", "Bi", "Cl", "Bi", "O", "O", "Cl", "Bi", "Cl", "Bi", "O", "O", "Cl", "Bi", "Cl", "Bi", "O", "O", "Cl", "Zn", "Zn", "Zn", "Zn", "Zn", "Zn", "Zn", "Zn", "Zn", "Zn", "Zn", "Zn", "Zn", "Zn", "Zn", "Zn", "Zn", "Zn", "Zn", "Zn", "Zn", "Zn", "Zn", "Zn", "Zn", "Zn", "Zn", "Zn", "Zn", "Zn", "Zn", "Zn", "Zn", "Zn", "Zn", "Zn", "Zn", "Zn", "Zn", "Zn", "Zn", "Zn", "Zn", "Zn", "Zn", "Zn", "Zn", "Zn", "Zn", "Zn", "Zn", "Zn", "Zn", "Zn", "Zn", "Zn", "Zn", "Zn", "Zn", "Zn"], "positions_A": [[-11.405, 12.16, 23.58], [-9.479, 14.086, 24.965], [-9.486, 14.092, 21.049], [-11.406, 14.088, 22.302], [-9.479, 12.162, 22.298], [-11.409, 12.155, 19.599], [-7.558, 8.313, 23.579], [-5.628, 10.236, 24.965], [-5.624, 10.23, 21.046], [-7.553, 10.236, 22.297], [-5.628, 8.31, 22.301], [-7.553, 8.304, 19.598], [-7.555, 12.16, 23.578], [-5.627, 14.088, 24.964], [-5.631, 14.087, 21.061], [-7.556, 14.085, 22.298], [-5.63, 12.16, 22.297], [-7.552, 12.165, 19.582], [-3.705, 4.459, 23.585], [-1.776, 6.382, 24.968], [-1.777, 6.381, 21.063], [-3.704, 6.384, 22.306], [-1.78, 4.458, 22.302], [-3.693, 4.45, 19.591], [-3.704, 8.31, 23.585], [-1.778, 10.236, 24.967], [-1.782, 10.237, 21.063], [-3.704, 10.234, 22.302], [-1.778, 8.309, 22.305], [-3.711, 8.316, 19.592], [1.502, 5.223, 16.558], [0.205, 0.718, 16.802], [-1.079, 5.856, 16.531], [-3.643, 6.501, 16.529], [-6.213, 7.138, 16.543], [-8.794, 7.774, 16.593], [2.127, 2.643, 16.508], [-6.849, 9.721, 16.562], [-0.441, 3.276, 16.598], [-3.003, 3.93, 16.681], [-1.723, 8.423, 16.526], [-4.29, 9.069, 16.66], [2.568, 4.172, 14.192], [-10.271, 7.382, 14.192], [0.0, 4.814, 14.192], [-2.568, 5.456, 14.192], [-5.135, 6.098, 14.192], [-7.703, 6.74, 14.192], [-8.345, 9.308, 14.192], [-5.777, 8.666, 14.192], [0.642, 2.247, 14.192], [-1.926, 2.889, 14.192], [-4.493, 3.53, 14.192], [-3.21, 8.024, 14.192], [-11.554, 7.703, 11.812], [-8.987, 7.061, 11.812], [1.284, 4.493, 11.812], [-1.284, 5.135, 11.812], [-3.852, 5.777, 11.812], [-6.419, 6.419, 11.812], [-7.061, 8.987, 11.81], [-4.493, 8.345, 11.81], [1.926, 1.926, 11.81], [-0.642, 2.568, 11.81], [-3.21, 3.21, 11.81], [-1.926, 7.703, 11.81], [-10.271, 7.382, 9.444], [-7.703, 6.74, 9.444], [2.568, 4.172, 9.444], [0.0, 4.814, 9.444], [-2.568, 5.456, 9.444], [-5.135, 6.098, 9.444], [-5.777, 8.666, 9.441], [-3.21, 8.024, 9.441], [-8.345, 9.308, 9.441], [0.642, 2.247, 9.441], [-1.926, 2.889, 9.441], [-4.493, 3.53, 9.441], [-8.987, 7.061, 7.008], [-6.419, 6.419, 7.008], [-11.554, 7.703, 7.008], [1.284, 4.493, 7.008], [-1.284, 5.135, 7.008], [-3.852, 5.777, 7.008], [-4.493, 8.345, 7.0], [-5.777, 3.852, 7.0], [-7.061, 8.987, 7.0], [-9.629, 9.629, 7.0], [-0.642, 2.568, 7.0], [-3.21, 3.21, 7.0]]}, "structure_after_dft": {"cell_A": [[3.851, 3.851, 0.0], [-11.554, 7.703, 0.0], [0.0, 0.0, 31.968]], "symbols": ["Bi", "Cl", "Bi", "O", "O", "Cl", "Bi", "Cl", "Bi", "O", "O", "Cl", "Bi", "Cl", "Bi", "O", "O", "Cl", "Bi", "Cl", "Bi", "O", "O", "Cl", "Bi", "Cl", "Bi", "O", "O", "Cl", "Zn", "Zn", "Zn", "Zn", "Zn", "Zn", "Zn", "Zn", "Zn", "Zn", "Zn", "Zn", "Zn", "Zn", "Zn", "Zn", "Zn", "Zn", "Zn", "Zn", "Zn", "Zn", "Zn", "Zn", "Zn", "Zn", "Zn", "Zn", "Zn", "Zn", "Zn", "Zn", "Zn", "Zn", "Zn", "Zn", "Zn", "Zn", "Zn", "Zn", "Zn", "Zn", "Zn", "Zn", "Zn", "Zn", "Zn", "Zn", "Zn", "Zn", "Zn", "Zn", "Zn", "Zn", "Zn", "Zn", "Zn", "Zn", "Zn", "Zn"], "positions_A": [[-11.406, 12.16, 23.627], [-9.481, 14.087, 25.012], [-9.482, 14.088, 21.098], [-11.407, 14.086, 22.359], [-9.48, 12.16, 22.359], [-11.407, 12.159, 19.711], [-7.556, 8.31, 23.627], [-5.629, 10.234, 25.012], [-5.628, 10.234, 21.098], [-7.555, 10.236, 22.359], [-5.63, 8.309, 22.359], [-7.555, 8.308, 19.711], [-7.555, 12.161, 23.628], [-5.629, 14.086, 25.012], [-5.63, 14.086, 21.099], [-7.555, 14.086, 22.359], [-5.63, 12.161, 22.359], [-7.554, 12.162, 19.703], [-3.704, 4.458, 23.628], [-1.778, 6.383, 25.012], [-1.777, 6.382, 21.099], [-3.703, 6.383, 22.359], [-1.778, 4.458, 22.359], [-3.698, 4.453, 19.71], [-3.703, 8.309, 23.628], [-1.778, 10.235, 25.012], [-1.779, 10.236, 21.099], [-3.704, 10.235, 22.359], [-1.778, 8.309, 22.359], [-3.709, 8.315, 19.71], [1.48, 5.167, 16.435], [0.195, 0.672, 16.497], [-1.091, 5.811, 16.43], [-3.655, 6.451, 16.43], [-6.221, 7.088, 16.429], [-8.794, 7.732, 16.442], [2.121, 2.597, 16.424], [-6.864, 9.662, 16.435], [-0.448, 3.238, 16.441], [-3.012, 3.88, 16.456], [-1.732, 8.375, 16.43], [-4.301, 9.02, 16.462], [2.568, 4.172, 14.101], [-10.271, 7.382, 14.101], [0.0, 4.814, 14.101], [-2.568, 5.456, 14.101], [-5.135, 6.098, 14.101], [-7.703, 6.74, 14.101], [-8.345, 9.308, 14.101], [-5.777, 8.666, 14.101], [0.642, 2.247, 14.101], [-1.926, 2.889, 14.101], [-4.493, 3.53, 14.101], [-3.21, 8.024, 14.101], [-11.554, 7.703, 11.782], [-8.987, 7.061, 11.782], [1.284, 4.493, 11.782], [-1.284, 5.135, 11.782], [-3.852, 5.777, 11.782], [-6.419, 6.419, 11.782], [-7.061, 8.987, 11.782], [-4.493, 8.345, 11.782], [1.926, 1.926, 11.782], [-0.642, 2.568, 11.782], [-3.21, 3.21, 11.782], [-1.926, 7.703, 11.782], [-10.271, 7.382, 9.471], [-7.703, 6.74, 9.471], [2.568, 4.172, 9.471], [0.0, 4.814, 9.471], [-2.568, 5.456, 9.471], [-5.135, 6.098, 9.471], [-5.777, 8.666, 9.47], [-3.21, 8.024, 9.47], [-8.345, 9.308, 9.47], [0.642, 2.247, 9.47], [-1.926, 2.889, 9.47], [-4.493, 3.53, 9.47], [-8.987, 7.061, 7.086], [-6.419, 6.419, 7.086], [-11.554, 7.703, 7.086], [1.284, 4.493, 7.086], [-1.284, 5.135, 7.086], [-3.852, 5.777, 7.086], [-4.493, 8.345, 7.084], [-5.777, 3.852, 7.084], [-7.061, 8.987, 7.084], [-9.629, 9.629, 7.084], [-0.642, 2.568, 7.084], [-3.21, 3.21, 7.084]]}}], "notes_on_the_results": {"why_null": "Values of work_function_of_slab_underside_eV, vacuum_level_change_on_adding_sheet_eV, rigid_work_of_separation_J_per_m2 and spacing_between_outer_planes_A that aren't known to be sound are left out.", "notes": ["in the first cell, the slab no longer has its crystal's structure, since two of its planes that were built 0.75 Å apart are now nearly level (0.00 Å apart)", "in the first cell, the learned potential slid the contact's top layer out of its crystal's stacking, and DFT left it 0.7 Å out without trying the crystal's own, so the barriers include any change that this makes in the contact", "in the second cell, the slab no longer has its crystal's structure, since two of its planes that were built 0.75 Å apart are now nearly level (0.00 Å apart)", "in the second cell, the learned potential slid the contact's top layer out of its crystal's stacking, and DFT left it 0.7 Å out without trying the crystal's own, so the barriers include any change that this makes in the contact", "in the slab's own method the sheet's conduction edge lies at −0.12 eV from the Fermi level, so with 0.1 eV of smearing electrons enter that band and hold the Fermi level there; the electron barrier uses HSE06's edge with its spin–orbit shift, which lies at −0.21 eV from that one", "a negative electron barrier means that there is none, and its size is overstated, by up to 0.21 eV, since in the slab's own method, which has no spin–orbit coupling, that band begins to fill so much later"]}, "run_times": ["starting structure from the learned potential PET-MAD, 2 runs (78 to 90 atoms): 41 to 48 s each on 16 vCPUs (AMD EPYC).", "r²SCAN+rVV10 relaxation in our DFT code, 2 runs (78 to 90 atoms): 1,187 to 1,679 s each on 16 vCPUs (AMD EPYC, Intel Xeon).", "r²SCAN+rVV10 single point in our DFT code, 2 runs (78 to 90 atoms): 117 to 134 s each on 60 vCPUs (AMD EPYC, Intel Xeon).", "r²SCAN+rVV10 single points on the whole and its two parts in our DFT code, 2 runs (78 to 90 atoms): 245 to 336 s each on 16 vCPUs (AMD EPYC).", "HSE06 run on the free sheet of BiOCl for its spin–orbit shifts, without the coupling, started from r²SCAN, in our DFT code (6 atoms): 737 s on 16 vCPUs (Intel Xeon).", "HSE06 run on the free sheet of BiOCl for its spin–orbit shifts, with the coupling, started from r²SCAN, in our DFT code (6 atoms): 1,462 s on 16 vCPUs (Intel Xeon)."]}